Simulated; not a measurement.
{"formula": "RhPt3", "space_group": "Pmmm", "property": "magnetic ground state among collinear orders", "method": {"name": "r²SCAN", "program": "dft", "known_error": "On metals with no moment on V to Ni or in an f shell in our tests, it told rightly whether a magnet has a net moment or is an antiferromagnet in 4 of 7, gave moments to 7 of 18 that have no magnetic order, and made weak magnets' moments several times too large. Its competing phases and elements may have used any of our builds. Put on one zero, their energies agreed within 0.13 meV per atom in nine of ten, but about one magnetic run in fifty ended in another state."}, "notes": ["The moments are spins alone, and a site's is that within a sphere whose radius is about 0.4 of its atom's shortest bond.", "A label such as Pt1 counts that element's sites, in the structure's order.", "The values with spin–orbit coupling rest on a further run, with no atom moved and the spins started along c. All the others leave it out.", "The polarisation is averaged over about 0.1 eV.", "The magnetic orders were compared without spin–orbit coupling, which is strong on Rh, and can change which is lowest.", "r²SCAN can give a metal moments that are too large, or that the real one lacks, and can choose the wrong order."], "caution": "Some of these results are doubtful; see the notes after them.", "structure": {"cell": {"a": 2.761, "b": 3.924, "c": 5.536}, "sites": [["Rh", "1a", 0, 0, 0], ["Pt", "1c", 0, 0, 0.5], ["Pt", "2t", 0.5, 0.5, 0.2455]], "relaxed_in": "r²SCAN", "starting_structure": "a calculated one from the Alexandria database"}, "values": {"magnetic_order": "ferromagnetic", "kind_of_order_is_decided_in_this_method": true, "net_moment_μB_per_formula_unit": 2.09, "magnetisation_T": 0.41, "site_moments_μB": {"Rh": 1.02, "Pt1": 0.31, "Pt2": 0.41}, "spin_polarisation_at_fermi_level_percent": 9, "with_spin_orbit": {"sizes_of_spin_moments_μB": {"Rh": 0.85, "Pt": 0.29}, "net_spin_moment_μB_per_formula_unit": 1.68}, "without_it_on_the_same_k_points": {"sizes_of_spin_moments_μB": {"Rh": 1.03, "Pt": {"from": 0.31, "to": 0.41}}, "net_spin_moment_μB_per_formula_unit": 2.09}, "list_of_orders": [{"order": "parallel spins", "energy_meV_per_magnetic_atom": 0}, {"order": "spins opposed in all of the Pt2–Pt2 pairs at 2.82 Å and none of the Rh–Rh pairs at 3.93 Å (0.8 μB on Rh and 0.2 μB on Pt)", "energy_meV_per_magnetic_atom": 33}, {"order": "no moments", "energy_meV_per_magnetic_atom": 62}]}, "ground_state": {"method": "r²SCAN", "program": "dft", "energy_above_hull_meV_per_atom": 2}, "notes_on_the_results": {"notes": ["By their coarse meshes of k-points, the list's energies can be several meV off.", "This is the lowest state found from 18 collinear starts. The list's distances and energies, per Rh, are from rougher runs with fewer k-points, on the structure relaxed from parallel spins. With the two compared states relaxed and with the full k-points, the best other state lies 30 meV per Rh higher. The list leaves out further states, from +62 up."]}}